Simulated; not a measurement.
{"formula": "Ba2YInTe5", "space_group": "Cmc2_1", "property": "relaxed structure and ground state", "method": {"name": "vdW-DF2", "program": "VASP 6.6.1", "in_general": "The crystal is relaxed with density functional theory in VASP, a plane-wave PAW code, using vdW-DF2, a nonlocal van der Waals functional, with spin. DFT starts from a learned potential's guess (PET-MAD or PET-OMat) where that lies near the starting structure, and from the starting structure too where the guess goes far. A few collinear magnetic orders are tried wherever a moment survives, and the relaxation keeps the starting symmetry unless such an order lowers it. All this is at 0 K, for perfectly ordered crystals, without zero-point energy, spin–orbit coupling or a Hubbard U. VASP gives the energies, forces and stresses, and our own optimiser moves the atoms and the cell, with the stress corrected for the finite cutoff.", "caveats": ["Spin–orbit coupling, which is left out, may narrow or close this gap. In our tests on 257 tellurides, pooled over methods from PBE and r²SCAN to hybrids and G₀W₀, it took 0.2 eV off the gap in the median, and up to 0.6."]}, "structure": {"cell": {"a": 4.688, "b": 21.031, "c": 14.749}, "sites": [["Ba", "4a", 0, 0.1189, 0], ["Ba", "4a", 0, 0.1327, 0.3644], ["Y", "4a", 0, 0.2091, 0.6615], ["In", "4a", 0, 0.4465, 0.2474], ["Te", "4a", 0, 0.0497, 0.629], ["Te", "4a", 0, 0.291, 0.0196], ["Te", "4a", 0, 0.3109, 0.3125], ["Te", "4a", 0, 0.354, 0.6793], ["Te", "4a", 0, 0.4943, 0.9192]], "relaxed_in": "vdW-DF2", "starting_structure": "a measured one from the Crystallography Open Database", "before_relaxation": {"space_group": "Cmc2_1", "cell": {"a": 4.514, "b": 20.087, "c": 14.093}, "sites": [["Ba", "4a", 0, 0.119, 0], ["Ba", "4a", 0, 0.1306, 0.3666], ["Y", "4a", 0, 0.2092, 0.6642], ["In", "4a", 0, 0.4444, 0.2483], ["Te", "4a", 0, 0.0492, 0.6314], ["Te", "4a", 0, 0.292, 0.0205], ["Te", "4a", 0, 0.31, 0.3173], ["Te", "4a", 0, 0.3569, 0.6813], ["Te", "4a", 0, 0.4957, 0.9205]]}}, "values": {"volume_Å3_per_atom": 40.39, "density_g_per_cm3": 5.1, "formation_energy_eV_per_atom": -1.379, "band_gap_eV": 0.53, "least_direct_gap_eV": 0.53, "magnetic_order": "none"}, "measured": ["Measured at 153 K: a = 4.514 Å, b = 20.087 Å and c = 14.093 Å (Yin et al., Inorganic Chemistry, 2012; COD 4330894). The relaxed volume is 13.8% larger. In the measured cell, the relaxed fractional coordinates put every atom within 0.06 Å of its measured place."], "notes_on_the_results": {"notes": ["Relaxed Ba₂YInTe₅: space group Cmc2_1, 18 atoms in the primitive cell, 40.39 Å³ per atom, 5.10 g/cm³", "Neighbours: Ba1 and Ba2 have 8 Te at 3.58 to 4.28 Å. Y has 6 Te at 3.06 to 3.39 Å [YTe₆ octahedron, uneven bonds, angles 85 to 96°]. In has 4 Te (1 at 2.82, 2 at 2.92 and 1 at 3.01 Å) [InTe₄, with angles of 98, 103, 107 and 122°]. Te1 has 2 In at 2.92 Å (107° apart), 1 Y at 3.39 Å and 2 Ba at 4.02 and 4.28 Å. Te2 has 2 Y at 3.14 Å (96° apart) and 3 Ba (1 at 3.63 and 2 at 3.65 Å). Te3 has 1 In at 3.01 Å, 2 Y at 3.26 Å and 3 Ba (1 at 3.82 and 2 at 3.91 Å). Te4 has 1 Y at 3.06 Å and 4 Ba (2 at 3.58 and 2 at 3.61 Å). Te5 has 1 In at 2.82 Å and 4 Ba (2 at 3.65 and 2 at 3.71 Å).", "Formation energy: −1.379 eV per atom, from bcc Ba (space group Im-3m), hcp Y (space group P6_3/mmc), tetragonal In (space group I4/mmm) and trigonal Te (space group P3_121).", "Magnetism: no moments survive from a start with parallel spins.", "Band gap (vdW-DF2): 0.53 eV, direct, at Γ. Spin–orbit coupling, which is left out, may narrow or close this gap. In our tests on 257 tellurides, pooled over methods from PBE and r²SCAN to hybrids and G₀W₀, it took 0.2 eV off the gap in the median, and up to 0.6."]}, "run_times": {"this_calculation": ["VASP, vdW-DF2 single point, 2 runs (18 atoms): 2.4 min (10 k-points, spin-polarised, light settings) and 22 min (40 k-points) on 32 vCPUs (AMD EPYC).", "The learned potential PET-OMat, finite-difference Hessian to precondition DFT's relaxation, 2 runs (18 atoms): 11 to 15 s each on 4 vCPUs (AMD EPYC).", "VASP, vdW-DF2 relaxation, 2 runs (18 atoms): 15 min (40 k-points, 3 steps) and 24 min (20 k-points, 8 steps) on 32 vCPUs (AMD EPYC).", "VASP, vdW-DF2 single point with band energies (18 atoms, 40 k-points, bands at 82 k-points): 11 min on 32 vCPUs (AMD EPYC).", "Together these used 40 vCPU-hours."]}}